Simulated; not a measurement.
{"formula": "Mg3MoO6", "space_group": "R3", "property": "piezoelectric response", "method": {"name": "r²SCAN, from the Berry phases and stresses of strained cells, the Born charges and the vibrations at Γ, at 0 K", "program": "dft", "known_error": "In our tests of r²SCAN on three crystals like wurtzite, d₃₃ was 2 to 20% from the measured one, and a soft crystal's coefficients, or those whose electrons' and atoms' parts largely cancel, can be much further off."}, "notes": ["The coefficients are the independent ones of one domain, in Voigt's notation, with x along a and y in the plane of a and b. e is for a held strain, and d for a free crystal.", "The remaining notes are on the crystal's structure and ground state.", "The gap in r²SCAN is typically 20 to 30% too narrow, by our tests."], "values": {"largest_longitudinal_e_C_per_m2": 1.58, "largest_longitudinal_d_pC_per_N": 10.2, "largest_shear_d_pC_per_N": 19.4, "size_of_hydrostatic_d_pC_per_N": 5.3, "largest_longitudinal_g_mV_m_per_N": 59.9, "largest_thickness_coupling_k2_percent": 6.2, "largest_shear_thickness_coupling_k2_percent": 13.7, "largest_clamped_film_e31f_C_per_m2": 1.31, "largest_harvesting_figure_GPa": 10.9, "e_C_per_m2": {"e11": -0.35, "e14": 0.39, "e15": 1.09, "e22": 0.38, "e31": 0.69, "e33": 0.97}, "d_pC_per_N": {"d11": -2.2, "d14": 7.1, "d15": 17.0, "d22": 4.1, "d31": 1.1, "d33": 3.0}, "elastic_constants_GPa": {"C11": 280, "C12": 111, "C13": 80.3, "C33": 259, "C44": 70.9, "C14": 16.3, "C15": -5.4}}, "structure": {"cell": {"a": 5.125, "c": 13.8}, "sites": [["Mg", "3a", 0, 0, 0], ["Mg", "3a", 0, 0, 0.2163], ["Mg", "3a", 0, 0, 0.505], ["Mo", "3a", 0, 0, 0.7085], ["O", "9b", 0.034, 0.3337, 0.7737], ["O", "9b", 0.0453, 0.6736, 0.2799]], "relaxed_in": "r²SCAN", "starting_structure": "a calculated one from the Alexandria database"}, "ground_state": {"method": "r²SCAN", "program": "dft", "energy_above_hull_meV_per_atom": 44, "magnetic_order": "none"}, "notes_on_the_results": {"notes": ["The longitudinal e is largest in size along (x, y, z) = (0.19, 0.77, 0.61), at +1.58 C/m². Of that, +0.12 comes from the electrons with the atoms held, and +1.46 from the atoms' shifts.", "A plate's most nearly longitudinal thickness vibration has a coupling k² of up to 6.2%, with the plate's normal along (x, y, z) = (0.10, 0.78, 0.62). Along it, the static permittivity with the cell held is 17.4, and the stiffness against stretching is 234 GPa. A shear thickness vibration's k² is up to 13.7%, with the normal along (x, y, z) = (0.67, 0.74, 0.03). Its motion is along (x, y, z) = (−0.40, 0.25, 0.88), with an e of 1.20 C/m² in size and a stiffness at zero field of 64.4 GPa. The static permittivity along that normal is 15.8.", "In a film that its substrate holds in the plane, the transverse coefficient e₃₁,f, which is the charge on its faces for a stretch in the plane, is up to 1.31 C/m² in size, with the film's normal along (x, y, z) = (0.00, 0.92, 0.38). With that normal, e₃₁,f is −1.31 C/m² for a stretch along (x, y, z) = (0.66, −0.29, 0.70), against −0.40 for one across that. Of the −1.31, −0.15 comes from the electrons with the atoms held, and −1.16 from the atoms' shifts. The harvesting figure e₃₁,f²/ε is up to 10.9 GPa, with the normal along (x, y, z) = (0.00, 0.93, 0.37), where the film's relative permittivity is 17.9.", "In size, the largest longitudinal d is 10.2 pC/N, along (x, y, z) = (0.14, 0.85, 0.51). The largest voltage coefficient g of a plate with electrodes on its faces, which is d over the free crystal's permittivity, both along its normal, is 59.9 mV m/N, along (x, y, z) = (0.14, 0.86, 0.50). The largest shear coefficient of any cut is 19.4 pC/N in size, with the field along (x, y, z) = (0.66, 0.75, 0.06), and the shear in a plane that contains the field. The hydrostatic coefficient, which is the polarisation that an equal pressure on all sides gives, is 5.3 pC/N in size. For a field along the polar axis, in whichever sense gives the larger result, the least of the three principal strain coefficients is 1.1 pC/N, so the crystal swells in every direction."]}, "run_times": {"this_property": ["r²SCAN DFPT Γ-point phonons, permittivity and Born charges with their ground state (10 atoms, 162 k-points, further k-points of its own for the field's response): 64 s on 4 vCPUs (Intel Xeon Platinum 8259CL).", "r²SCAN single point with Berry-phase polarisation, 5 runs (10 atoms, 5×5×5 k-mesh): 7 to 39 s each on 4 vCPUs, summing to 2.0 min.", "Together these used 12 vCPU-minutes."]}}